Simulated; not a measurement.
{"formula": "Li3Pu2ZrS6", "space_group": "C2/m", "property": "plasma frequency and Fermi velocity", "method": {"name": "r²SCAN", "program": "The DFT code and BoltzTraP2 26.3.1", "known_error": "In our tests on 28 metals, its plasma frequencies missed the measured ones by 13% in the median and were mostly too high, most of all in the magnets Fe and FeSn, at 1.7 and 2.6 times the measured."}, "notes": ["BoltzTraP2 interpolated the bands from 654 irreducible k-points. The sums over the Fermi surface are at 300 K, without spin–orbit coupling. The plasma frequency is Drude's, unscreened. All electrons are taken to have one mean free path λ, which isn't calculated. Correlations that make electrons heavier are left out.", "In reality an actinide's 5f bands are much changed by spin–orbit coupling and by correlation, which are left out, so these figures are only a rough guide wherever those bands reach the Fermi level.", "These are the figures of the magnetic order that is given, and can change much with that order.", "The remaining notes are on the crystal's structure and ground state.", "A partly filled 5f shell has several states in r²SCAN, and a calculation can end in one that is up to 0.1 eV per atom above the lowest, with another gap and another ranking of the magnetic orders. In our tests, r²SCAN's volumes for metals with moments on plutonium ran from 6% too small to 10% too large.", "The ground state's moments on plutonium are the spins alone, without the orbital moments that spin–orbit coupling brings. The real moments on plutonium, and their order, may be quite different, and in many such metals they vanish.", "DFT can miss strong correlation in the 5f bands of plutonium, so the real states at the Fermi level may be quite different.", "r²SCAN can give a metal moments that are too large, or that the real one lacks, and can choose the wrong order."], "caution": "The crystal's structure or ground state is in some doubt; see the notes after the results.", "values": {"plasma_frequency_eV": 0.65, "rms_fermi_velocity_1e5_m_per_s": 0.96, "resistivity_times_mean_free_path_1e-16_ohm_m2": 139, "lowest_plasma_frequency_eV": 0.44, "highest_plasma_frequency_eV": 0.74, "resistivity_times_mean_free_path_along_best_axis_1e-16_ohm_m2": 110, "resistivity_times_mean_free_path_along_worst_axis_1e-16_ohm_m2": 277, "spin_polarisation_of_current_percent": 100}, "structure": {"cell": {"a": 6.828, "b": 11.667, "c": 6.529, "beta": 109.69}, "sites": [["Li", "2a", 0, 0, 0], ["Li", "4g", 0, 0.3476, 0], ["Pu", "4h", 0, 0.169, 0.5], ["Zr", "2d", 0, 0.5, 0.5], ["S", "4i", 0.2694, 0, 0.7463], ["S", "8j", 0.2401, 0.3437, 0.7514]], "relaxed_in": "r²SCAN", "starting_structure": "a calculated one from the Alexandria database"}, "ground_state": {"method": "r²SCAN", "program": "dft", "energy_above_hull_meV_per_atom": 37, "magnetic_order": "ferromagnetic", "kind_of_order_is_decided_in_this_method": false}, "notes_on_the_results": {"notes": ["The plasma frequency is 0.74 eV along b, 0.71 at 10° from a and 0.44 at 10° from the normal to the ab plane, with a root mean square of 0.65.", "The resistivity times λ is 110 × 10⁻¹⁶ Ω m² along b, 112 at 8° from the normal to the bc plane and 277 at 8° from c, with a harmonic mean of 139.", "The mean plasma frequency is 0.65 eV for the majority spin and 0.01 eV for the minority spin, which add in squares. In these sums the two spins have 0.35 and 0.00 states per eV and atom. With one relaxation time, the current's spin polarisation is 100%, in favour of the majority spin.", "The remaining notes are on the crystal's structure and ground state.", "The magnetic order is undecided, since the lowest states are too close to rank with confidence."]}, "run_times": {"this_property": ["r²SCAN single point with band energies, 6 runs (12 atoms, 8×8×8 k-mesh, spin-polarised): from 2.0 min (bands at 327 k-points) to 6.5 min (bands at 320 k-points) on 16 vCPUs (Intel Xeon), summing to 21 min.", "BoltzTraP2, band interpolation and Boltzmann transport, 3 runs (12 atoms, 10 bands): from 3 s (94 irreducible k-points) to 4 s (654 irreducible k-points) on 4 vCPUs (Intel Xeon), summing to 10 s.", "Together these used 5.7 vCPU-hours."]}}